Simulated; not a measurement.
{"formula": "AlCl2F", "space_group": "Immm", "property": "relaxed structure and formation energy", "method": {"name": "r²SCAN+rVV10", "program": "dft", "known_error": "On layered crystals in our tests, it missed measured formation enthalpies by 0.08 eV per atom and volumes by 1.9% on average. Its competing phases and elements may have used any of our builds. Put on one zero, their energies agreed within 0.13 meV per atom in nine of ten, but about one magnetic run in fifty ended in another state."}, "notes": ["A learned potential took the relaxation's first steps, and DFT finished it. No distortion of lower symmetry was looked for, except any that an order of spins or orbitals brings, so the crystal may be unstable against one.", "The hull is built from a list of measured and predicted phases of these elements, in the same method. Most of those were relaxed by a learned potential and then loosely by DFT, which in a few left the potential's cell as it was.", "The formation energy is relative to fcc Al, Cl₂ molecules and F₂ molecules.", "Our list of phases has no other structure of this formula, so none was compared.", "The gap of a halide in r²SCAN+rVV10 is typically 25 to 35% too narrow, by our tests."], "structure": {"cell": {"a": 3.335, "b": 3.627, "c": 11.883}, "sites": [["Al", "2a", 0, 0, 0], ["Cl", "4j", 0.5, 0, 0.1351], ["F", "2d", 0.5, 0, 0.5]], "relaxed_in": "r²SCAN+rVV10", "before_relaxation": {"source": "a calculated one, made by putting other elements into a structure from the Materials Project or the Crystallography Open Database and relaxing it with the learned potential PET-OMat", "space_group": "Immm", "cell": {"a": 3.363, "b": 3.693, "c": 12.948}, "sites": [["Al", "2a", 0, 0, 0], ["Cl", "4j", 0.5, 0, 0.1246], ["F", "2d", 0.5, 0, 0.5]]}}, "values": {"formation_energy_eV_per_atom": -2.518, "energy_above_hull_meV_per_atom": 22, "cohesive_energy_eV_per_atom": 4.33, "band_gap_eV": 6.09, "gap_is_direct": true, "least_direct_gap_eV": 6.09, "density_g_per_cm3": 2.7, "volume_Å3_per_atom": 17.96, "magnetic_order": "none", "dimensions_of_bonding": 2, "is_polar": false, "nearest_neighbours_Å": {"Al–F": 1.81, "Al–Cl": 2.31}, "neighbours": {"Al": "2 F at 1.81 Å (180° apart) and 4 Cl at 2.31 Å [AlF₂Cl₄ octahedron]", "Cl": "2 Al at 2.31 Å (92° apart)", "F": "2 Al at 1.81 Å (180° apart)"}, "shortest_distances_of_other_pairs_Å": {"Al–Al": 3.33}, "lowest_mixture_of_other_formulas": [{"formula": "AlCl3", "space_group": "C2/m", "share_of_atoms": 0.667, "formation_energy_eV_per_atom": -1.856, "structure_is_from": "the Materials Project"}, {"formula": "AlF3", "space_group": "R-3c", "share_of_atoms": 0.333, "formation_energy_eV_per_atom": -3.908, "structure_is_from": "the Materials Project"}], "energy_above_that_mixture_meV_per_atom": 22}, "notes_on_the_results": {"notes": ["Through its 4 Cl and 2 F, Al shares edges with 2 Al, and corners with 2 Al (Al–F–Al 180°).", "The strongest bonds, judged by their lengths, form layers, and the shortest contact between those is Cl–Cl at 3.68 Å.", "No moments survive from a start with parallel spins.", "The band gap is direct, at a point near k = (0.46, 0, 1). Here k is in the reciprocal axes of the conventional cell."]}, "run_times": {"relaxation_and_ground_state": ["r²SCAN+rVV10 single point (4 atoms, 147 k-points, spin-polarised): 7 s on 4 vCPUs (AMD EPYC).", "r²SCAN+rVV10 relaxation, 2 runs (4 atoms): 9 s (147 k-points, 7 steps) and 9 s (576 k-points, 2 steps) on 4 vCPUs (AMD EPYC).", "r²SCAN+rVV10 single point with band energies, 2 runs (4 atoms, 147 k-points): 5 s (bands at 25 k-points) and 8 s (bands at 145 k-points) on 4 vCPUs (AMD EPYC).", "Together these used 2.5 vCPU-minutes."]}}